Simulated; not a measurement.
{"formula": "PdPt4Zn", "space_group": "P-1", "property": "relaxed structure and formation energy", "method": {"name": "r²SCAN", "program": "our DFT code", "known_error": "On alloys and other crystals with few anions or none in our tests, it missed measured formation enthalpies by 0.05 eV per atom and volumes by 1.5% on average. Its competing phases and elements may have used any of our builds. Put on one zero, their energies agreed within 0.13 meV per atom in nine of ten, but about one magnetic run in fifty ended in another state."}, "notes": ["A learned potential took the relaxation's first steps, and DFT finished it. No distortion of lower symmetry was looked for, except any that an order of spins or orbitals brings, so the crystal may be unstable against one.", "The values with spin–orbit coupling rest on a further run, with no atom moved. All the others leave it out. In our tests on six compounds, our DFT code and VASP differed by 0.01 eV per atom on average in the coupling's effect on the formation energy.", "The hull is built from a list of measured and predicted phases of these elements, in the same method. Most of those were relaxed by a learned potential and then loosely by DFT, which in a few left the potential's cell as it was.", "In our tests the cohesive energies of 22 transition metals missed by 0.4 eV per atom on average, and a compound carries its elements' errors in proportion.", "The states at the Fermi level are averaged over about 0.1 eV.", "A label such as Pt1 counts that element's sites, in the structure's order.", "The formation energy is relative to fcc Pd (ferromagnetic in r²SCAN, unlike the real metal; the moments lower that metal by about 10 meV per Pd atom), fcc Pt and hcp Zn.", "Our list of phases has no other structure of this formula, so none was compared."], "values": {"formation_energy_eV_per_atom": -0.217, "energy_above_hull_meV_per_atom": 56, "cohesive_energy_eV_per_atom": 4.93, "band_gap_eV": 0.0, "states_at_fermi_level_per_eV_per_atom": 1.02, "unenhanced_sommerfeld_coefficient_mJ_per_K2_per_mol_of_atoms": 2.42, "density_g_per_cm3": 17.65, "volume_Å3_per_atom": 14.93, "magnetic_order": "none", "formation_energy_with_spin_orbit_eV_per_atom": -0.207, "band_gap_with_spin_orbit_eV": 0.0, "states_at_fermi_level_with_spin_orbit_per_eV_per_atom": 1.05, "dimensions_of_bonding": 3, "is_polar": false, "nearest_neighbours_Å": {"Pt–Zn": 2.67, "Pt–Pt": 2.71, "Pd–Pd": 2.76}, "neighbours": {"Pd": "2 Pd at 2.76 Å and 10 Pt at 2.76 to 2.84 Å [cuboctahedron]", "Pt1": "2 Zn at 2.67 and 2.72 Å, 7 Pt at 2.71 to 2.85 Å and 3 Pd (1 at 2.79, 1 at 2.82 and 1 at 2.84 Å) [cuboctahedron]", "Pt2": "7 Pt at 2.71 to 2.81 Å, 4 Zn at 2.71 to 2.81 Å and 1 Pd at 2.77 Å [cuboctahedron]", "Pt3": "1 Zn at 2.72 Å, 7 Pt at 2.74 to 2.85 Å and 4 Pd at 2.76 to 2.80 Å [cuboctahedron]", "Pt4": "3 Zn (1 at 2.68, 1 at 2.74 and 1 at 2.75 Å), 7 Pt at 2.72 to 2.81 Å and 2 Pd at 2.80 and 2.82 Å [cuboctahedron]", "Zn": "10 Pt at 2.67 to 2.81 Å and 2 Zn at 2.81 and 2.82 Å [cuboctahedron]"}, "shortest_distances_of_other_pairs_Å": {"Pd–Zn": 3.88}, "lowest_mixture_of_other_formulas": [{"formula": "PdPt9Zn2", "space_group": "P4/mmm", "share_of_atoms": 0.667, "formation_energy_eV_per_atom": -0.273, "structure_is_from": "Alexandria"}, {"formula": "Pd2Pt3Zn", "space_group": "Fddd", "share_of_atoms": 0.333, "formation_energy_eV_per_atom": -0.274, "structure_is_by_analogy": true}], "energy_above_that_mixture_meV_per_atom": 56}, "structure": {"cell": {"a": 4.765, "b": 4.812, "c": 8.289, "alpha": 90.56, "beta": 106.62, "gamma": 99.69}, "sites": [["Pd", "2i", 0.2497, 0.1237, 0.4575], ["Pt", "2i", 0.237, 0.6219, 0.2813], ["Pt", "2i", 0.2481, 0.1309, 0.1232], ["Pt", "2i", 0.252, 0.6235, 0.6278], ["Pt", "2i", 0.2629, 0.1359, 0.7979], ["Zn", "2i", 0.2503, 0.6346, 0.9552]], "relaxed_in": "r²SCAN", "before_relaxation": {"source": "a calculated one from the Alexandria database", "space_group": "P-1", "cell": {"a": 4.827, "b": 4.847, "c": 8.355, "alpha": 90.27, "beta": 106.78, "gamma": 99.9}, "sites": [["Pd", "2i", 0.2499, 0.1245, 0.4575], ["Pt", "2i", 0.2384, 0.6223, 0.282], ["Pt", "2i", 0.2482, 0.1306, 0.123], ["Pt", "2i", 0.2519, 0.6237, 0.6278], ["Pt", "2i", 0.2613, 0.1348, 0.7973], ["Zn", "2i", 0.2497, 0.6337, 0.9554]]}}, "notes_on_the_results": {"notes": ["No lower state came from starting with parallel or opposed spins."]}, "run_times": {"relaxation_and_ground_state": ["The learned potential PET-MAD, first guess at the structure, which DFT may not use (12 atoms): 12 s on 4 vCPUs (AMD EPYC).", "Our DFT code, r²SCAN single point (12 atoms, 60 k-points, spin-polarised): 49 s on 4 vCPUs (Intel Xeon).", "Our DFT code, r²SCAN single point, 23 runs (12 atoms): from 10 s to 79 s (both of those: 210 k-points, spin-polarised, light settings) on 16 vCPUs, summing to 9.2 min.", "Our DFT code, r²SCAN relaxation, 2 runs (12 atoms): 26 s (240 k-points, 5 steps) and 70 s (550 k-points, 4 steps) on 16 vCPUs (Intel Xeon).", "Our DFT code, r²SCAN single point with band energies (12 atoms, 256 k-points, bands at 650 k-points): 70 s on 16 vCPUs (Intel Xeon).", "Our DFT code, r²SCAN single point with density of states (12 atoms, 108 k-points, 864-point k-mesh for the density of states): 18 s on 16 vCPUs (AMD EPYC).", "Our DFT code, r²SCAN+SOC single point with density of states (12 atoms, 108 k-points, 864-point k-mesh for the density of states): 3.2 min on 16 vCPUs (Intel Xeon).", "Together these used 4.2 vCPU-hours."]}}